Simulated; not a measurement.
{"formula": "FeGa3", "space_group": "P4_2/mnm", "property": "the gap and the moments in a hybrid functional", "method": {"name": "a hybrid functional, starting from the crystal as relaxed in r²SCAN", "program": "dft", "settings": {"hybrid": "PBE0"}, "run_in": "PBE0", "as_run": ["The DFT code calculated the crystal as relaxed in r²SCAN, with no atom moved, in PBE0, which has 25% exact exchange at every range, with the rest of exchange and correlation from PBE."], "in_general": "Bands and any moments are made self-consistent in the hybrid from the ground state's magnetic order, with atoms held and without spin–orbit coupling. The less a crystal screens, the more exact exchange it needs. In our tests against 125 nonmagnetic solids' measured gaps, HSE06 was mostly nearer where PBE0 gave under 5 eV, which averaged 0.5 too wide. PBE0 was nearer above. Beyond 6.5 eV both fell short. The DFT code gives the levels and the moments, and our own scripts find the band edges among them."}, "notes": ["The DFT code calculated the crystal as relaxed in r²SCAN, with no atom moved, in PBE0, which has 25% exact exchange at every range, with the rest of exchange and correlation from PBE."], "values": {"band_gap_by_PBE0_in_eV": 1.61}, "structure": {"cell": {"a": 6.185, "c": 6.495}, "sites": [["Fe", "4f", 0.157, 0.157, 0], ["Ga", "4c", 0, 0.5, 0], ["Ga", "8j", 0.3447, 0.3447, 0.2637]], "relaxed_in": "r²SCAN", "starting_structure": "a measured one from the Crystallography Open Database"}, "notes_on_the_results": {"notes": ["Band gap (PBE0): 1.61 eV, indirect, from A to a point near k = (0, 0, 0.39). The least direct gap is 2.19 eV, at a point near k = (0.5, 0.17, 0.5). r²SCAN's own gap is 0.61 eV, and its least direct gap is 0.89 eV. Here k is in the reciprocal axes of the conventional cell."]}, "run_times": {"this_calculation": ["PBE0 single point (16 atoms, 54 k-points): 66 s on 16 vCPUs (AMD EPYC).", "PBE0 single point with band energies (16 atoms, 54 k-points, bands at 6 k-points): 97 s on 16 vCPUs (AMD EPYC).", "Together these used 43 vCPU-minutes."]}}